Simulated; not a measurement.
{"formula": "Rh2AuIn2", "space_group": "P4/mbm", "property": "Mössbauer parameters", "of": {"nucleus": "197Au"}, "method": {"name": "r²SCAN", "program": "dft", "known_error": "Those of linear gold(I) were 11 to 38% too small, and those of square-planar gold(III) up to 1.9 mm/s off, most of all where the measured one is near zero."}, "notes": ["Spin–orbit coupling is left out, which can move the gradients at and beside Au and In. In our tests it moved some heavy elements' by next to nothing, and Bi's in Bi₂Se₃ by over half."], "values": {"sites": {"Au": {"isomer_shift_mm_per_s": null, "quadrupole_splitting_mm_per_s": 1.7, "Vzz_1e21_V_per_m2": 16.0, "asymmetry": 0, "Vzz_axis": "along c (towards a neighbouring Au)"}}}, "structure": {"cell": {"a": 7.417, "c": 3.191}, "sites": [["Rh", "4g", 0.1369, 0.6369, 0], ["Au", "2a", 0, 0, 0], ["In", "4h", 0.3381, 0.8381, 0.5]], "relaxed_in": "r²SCAN", "starting_structure": "a calculated one from the Alexandria database"}, "ground_state": {"method": "r²SCAN", "program": "dft", "energy_above_hull_meV_per_atom": 95, "magnetic_order": "none"}, "notes_on_the_results": {"notes": ["The parameters are for atoms at rest. Velocities are for the γ ray of 77.3 keV. The splitting has the sign of eQVzz, for the ground level's tabulated quadrupole moment Q of +547 mb (Stone, IAEA, INDC(NDS)-0833, 2021).", "At Au the isomer shift comes out as +1.13 mm/s.", "By Löwdin's projections in the DFT code, Au's d orbitals hold 9.71 electrons, and dxy + dx²−y² − (dxz + dyz)/2 − dz² is −0.07, with z along the axis of Vzz. These counts move charge from anions to cations, so they compare only between sites with like neighbours, and to about 0.03 electron. A positive imbalance makes Vzz more positive, but uneven p orbitals, which aren't counted, often outweigh it.", "The isomer shift is against a source in Pt, from the density at the nucleus by a straight line that is fitted to the measured shifts of 12 sites. It misses those by nearly a fifth of their range, so the shift isn't given as a value."]}, "run_times": {"this_property": ["r²SCAN single point with electric field gradients (10 atoms, 2,176 k-points): 2.0 min on 4 vCPUs (Intel Xeon).", "r²SCAN single point with electric field gradients on a coarser k-mesh as a check (10 atoms, 1,078 k-points): 62 s on 4 vCPUs (Intel Xeon).", "r²SCAN single point (10 atoms, 500 k-points): 32 s on 4 vCPUs (Intel Xeon).", "Together these used 14 vCPU-minutes."]}}